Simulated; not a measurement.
{"formula": "TlBr2Cl", "space_group": "Pnna", "property": "spin–orbit splittings at the band edges", "method": {"name": "r²SCAN with spin–orbit coupling", "program": "dft", "known_error": "In our tests on 11 semiconductors with no atom heavier than tellurium, r²SCAN's split-off energies were typically 5% under the measured ones (in Carrier and Wei, arXiv:cond-mat/0403409), while its gaps are usually too narrow, and its spin splittings have had only one test against measurement (Sakano et al., arXiv:1205.3005)."}, "notes": ["The bands, and so the gap, were made self-consistent with spin–orbit coupling, with no atom moved.", "The crystal has an inversion, which with time reversal keeps every level twofold, so no band's spins are split.", "Coordinates of k are in the reciprocal axes of the conventional cell.", "The remaining notes are on the crystal's structure and ground state.", "The gap of a halide in r²SCAN+rVV10 is typically 25 to 35% too narrow, by our tests."], "structure": {"cell": {"a": 6.679, "b": 6.23, "c": 11.472}, "sites": [["Tl", "4c", 0.25, 0, 0.0956], ["Br", "8e", 0.0753, 0.2498, 0.9142], ["Cl", "4d", 0.0712, 0.25, 0.25]], "relaxed_in": "r²SCAN+rVV10", "starting_structure": "a calculated one from the Alexandria database"}, "values": {"r²SCAN_gap_without_the_coupling_eV": 1.54, "r²SCAN_gap_with_the_coupling_eV": 1.52, "valence_top_at": "near k = (0.33, 0, 0)", "conduction_bottom_at": "Γ", "valence_spin_splitting_meV": 0, "valence_spin_splitting_coefficient_α_eV_Å": 0, "conduction_spin_splitting_meV": 0, "conduction_spin_splitting_coefficient_α_eV_Å": 0}, "ground_state": {"method": "r²SCAN+rVV10", "program": "dft", "energy_above_hull_meV_per_atom": 11, "magnetic_order": "none"}, "notes_on_the_results": {"notes": ["Without the coupling, neither edge is a threefold level that lies clear of the other bands, so no split-off energy is given."]}, "run_times": {"this_property": ["r²SCAN single point, 2 runs (16 atoms): 8 s (24 k-points) and 17 s (90 k-points) on 4 vCPUs (Intel Xeon).", "r²SCAN single point with band energies (16 atoms, 24 k-points, bands at 58 k-points): 15 s on 16 vCPUs (Intel Xeon).", "r²SCAN single point with band energies (16 atoms, 24 k-points, bands at 21 k-points): 17 s on 4 vCPUs (Intel Xeon).", "r²SCAN+SOC single point with band energies (16 atoms, 24 k-points, with a search for the band edges over many further k-points): 22 s on 16 vCPUs (Intel Xeon).", "Together these used 13 vCPU-minutes."]}}